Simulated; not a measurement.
{"formula": "BaHf(BO3)2", "space_group": "R-3c", "property": "elastic stiffness", "method": {"name": "r²SCAN, from the stresses under strains of about 1% with the atoms relaxed, at 0 K", "program": "dft", "known_error": "In our tests of r²SCAN on semiconductors and insulators without moments, the bulk modulus was typically 6% from the measured one (167 crystals), and the shear modulus 4%, mostly too high (57)."}, "notes": ["The constants are the independent ones, in Voigt's notation, with x along a and y in the plane of a and b.", "The first three moduli are a polycrystal's, as Hill's means of Reuss's and Voigt's bounds, and they give the sound speeds and the Debye temperature. The hydrostatic bulk modulus is a single crystal's, in the limit of zero pressure. The minimum conductivity is Cahill's estimate of what vibrations alone would carry in the same solid fully disordered, at high temperature, and isn't the crystal's.", "An elastically stable crystal can still have unstable vibrations.", "The values leave out spin–orbit coupling.", "The remaining notes are on the crystal's structure and ground state.", "The gap in r²SCAN is typically 20 to 30% too narrow, by our tests."], "caution": "Some of these results are doubtful; see the notes after them.", "structure": {"cell": {"a": 5.155, "c": 33.951}, "sites": [["Ba", "6a", 0, 0, 0.25], ["Hf", "6b", 0, 0, 0], ["B", "12c", 0, 0, 0.1312], ["O", "36f", 0.0334, 0.4594, 0.2971]], "relaxed_in": "r²SCAN", "starting_structure": "a measured one from the Crystallography Open Database"}, "values": {"bulk_modulus_GPa": 100, "shear_modulus_GPa": 38.0, "young_modulus_GPa": 101, "poisson_ratio": 0.33, "elastically_stable": true, "elastic_constants_GPa": {"C11": 243, "C12": 78.2, "C13": 70.3, "C33": 91.2, "C44": 17.9, "C14": -7.4}, "density_g_per_cm3": 5.53, "hydrostatic_bulk_modulus_GPa": 87.2, "bulk_modulus_bounds_GPa": [87.2, 113], "shear_modulus_bounds_GPa": [28.3, 47.6], "universal_anisotropy_index": 3.7, "bulk_over_shear_modulus": 2.63, "young_moduli_along_x_y_z_GPa": [182, 182, 60.4], "linear_compressibilities_along_x_y_z_per_TPa": [1.08, 1.08, 9.31], "longitudinal_sound_speed_km_per_s": 5.22, "transverse_sound_speed_km_per_s": 2.62, "mean_sound_speed_km_per_s": 2.94, "debye_temperature_K": 372, "minimum_lattice_thermal_conductivity_W_per_m_K": 1.1}, "ground_state": {"method": "r²SCAN", "program": "dft", "energy_above_hull_meV_per_atom": 0, "magnetic_order": "none"}, "notes_on_the_results": {"notes": ["The crystal is so anisotropic that its polycrystal's shear modulus, and what follows from that, is only a rough guide.", "The remaining notes are on the crystal's structure and ground state.", "The crystal's relaxation began in space group R3c with 20 atoms in the primitive cell, and ended within 0.03 Å of the higher symmetry of space group R-3c."]}, "run_times": {"this_property": ["r²SCAN relaxation in a fixed cell for the elastic constants, 5 runs (20 atoms, 100 k-points): from 7 s (1 step) to 2.3 min (7 steps) on 16 vCPUs (AMD EPYC), summing to 6.6 min."]}}